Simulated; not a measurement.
{"formula": "Ca2Ru2GeSi", "space_group": "P4mm", "property": "plasma frequency and Fermi velocity", "method": {"name": "r²SCAN", "program": "The DFT code and BoltzTraP2 26.3.1", "known_error": "In our tests on 28 metals, its plasma frequencies missed the measured ones by 13% in the median and were mostly too high, most of all in the magnets Fe and FeSn, at 1.7 and 2.6 times the measured."}, "notes": ["BoltzTraP2 interpolated the bands from 168 irreducible k-points. The sums over the Fermi surface are at 300 K, without spin–orbit coupling. The plasma frequency is Drude's, unscreened. All electrons are taken to have one mean free path λ, which isn't calculated. Correlations that make electrons heavier are left out."], "values": {"plasma_frequency_eV": 2.28, "rms_fermi_velocity_1e5_m_per_s": 3.48, "resistivity_times_mean_free_path_1e-16_ohm_m2": 35.0, "lowest_plasma_frequency_eV": 1.23, "highest_plasma_frequency_eV": 2.66, "resistivity_times_mean_free_path_along_best_axis_1e-16_ohm_m2": 26.8, "resistivity_times_mean_free_path_along_worst_axis_1e-16_ohm_m2": 89.8}, "structure": {"cell": {"a": 4.282, "c": 6.645}, "sites": [["Ca", "1a", 0, 0, 0], ["Ca", "1b", 0.5, 0.5, 0.3661], ["Ru", "2c", 0.5, 0, 0.6868], ["Ge", "1a", 0, 0, 0.4971], ["Si", "1b", 0.5, 0.5, 0.8485]], "relaxed_in": "r²SCAN", "starting_structure": "a calculated one from the Open Quantum Materials Database"}, "ground_state": {"method": "r²SCAN", "program": "dft", "energy_above_hull_meV_per_atom": 0, "magnetic_order": "none"}, "notes_on_the_results": {"notes": ["The plasma frequency is 2.66 eV in the ab plane and 1.23 along c, with a root mean square of 2.28. On their own k-mesh, these sums have 0.33 states per eV and atom at the Fermi level.", "The resistivity times λ is 26.8 × 10⁻¹⁶ Ω m² in the ab plane and 89.8 along c, with a harmonic mean of 35.0."]}, "run_times": {"this_property": ["r²SCAN single point with band energies, 2 runs (6 atoms, 384 k-points): 20 s (bands at 72 k-points) and 21 s (bands at 168 k-points) on 4 vCPUs (AMD EPYC).", "r²SCAN single point with band energies (6 atoms, 384 k-points, bands at 320 k-points): 20 s on 16 vCPUs (AMD EPYC).", "BoltzTraP2, band interpolation and Boltzmann transport, 2 runs (6 atoms, 6 bands): 3 s (72 irreducible k-points) and 4 s (168 irreducible k-points) on 4 vCPUs (AMD EPYC).", "Together these used 8.5 vCPU-minutes."]}}